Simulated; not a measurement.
{"formula": "LaY7O12", "space_group": "I2_12_12_1", "property": "large polarons", "method": {"name": "r²SCAN, by Fröhlich's model and Feynman's solution of it, from the band masses, the Born charges and the vibrations at Γ", "program": "dft", "known_error": "In our tests on six simple semiconductors and halides, the electrons' coupling lay within 20% of the value that follows from measurements in five (listed by Devreese, arXiv:cond-mat/0004497) and was half of it in CuCl (whose measured phonon we took from memory), and holes, edges of d or f bands and compounds of Pb, Bi or Po weren't tested."}, "notes": ["Masses are in electron masses, at the polar phonons' energy from each band edge, and α is the Fröhlich coupling. The model leaves out short-range forces, which can trap a carrier whatever its α.", "Here k is in the reciprocal vectors of the cell that is given.", "The remaining notes are on the crystal's structure and ground state.", "The gap in r²SCAN is typically 20 to 30% too narrow, by our tests."], "values": {"electron_frohlich_coupling": 2.03, "electron_polaron_binding_meV": 149, "electron_polaron_mass_m_e": 0.93, "hole_frohlich_coupling": 6.22, "hole_polaron_binding_meV": null, "hole_polaron_mass_m_e": null, "mean_longitudinal_polar_phonon_meV": 71}, "structure": {"cell": {"a": 10.697, "b": 10.707, "c": 10.721}, "sites": [["La", "4c", 0, 0.25, 0.2214], ["Y", "4a", 0.2852, 0, 0.25], ["Y", "4a", 0.7786, 0, 0.25], ["Y", "4b", 0.25, 0.214, 0], ["Y", "4b", 0.25, 0.7178, 0], ["Y", "4c", 0, 0.25, 0.7172], ["Y", "8d", 0.0025, 0.4989, 0.9955], ["O", "8d", 0.0977, 0.141, 0.869], ["O", "8d", 0.104, 0.3658, 0.3765], ["O", "8d", 0.1289, 0.4001, 0.6432], ["O", "8d", 0.1335, 0.0897, 0.134], ["O", "8d", 0.1394, 0.1305, 0.5988], ["O", "8d", 0.146, 0.3711, 0.0971]], "relaxed_in": "r²SCAN", "starting_structure": "a guess, made by putting other elements into another crystal's structure, and relaxing or resizing it with learned potentials"}, "ground_state": {"method": "r²SCAN", "program": "dft", "energy_above_hull_meV_per_atom": 13, "magnetic_order": "none"}, "notes_on_the_results": {"notes": ["ε∞ is 3.79 and ε₀ is 13.5, and 1/ε∞ − 1/ε₀, as a mean over directions, is 0.189. The longitudinal polar modes that screen most lie at about 71 meV.", "Electrons, at Γ: the conductivity mass is 0.62, and α uses ⟨√m⟩² = 0.60. Summed over the polar modes, α is 2.03, and with a mean phonon of 71 meV the length √(ħ/2mω) is 9.4 Å. The polaron is bound by 149 meV, and its mass is 0.93.", "Holes, at the zone-boundary point k = (0, 0, 1): the conductivity mass is 5.2, and α uses ⟨√m⟩² = 5.6. Summed over the polar modes, α is 6.22, and with a mean phonon of 71 meV the length √(ħ/2mω) is 3.1 Å. The polaron is bound by 500 meV, and its mass is 51. With the band's anisotropy, the coupling adds to the polaron's mass, to first order, as α = 7.04 would in a round band. By direction and band, the masses run from about 1.7 to 12 or more, so one mass stands for them only roughly. The polaron's binding and mass count as no value, since so strongly coupled a carrier may well trap itself and hop, which a large polaron's model doesn't describe. Many carriers would lie further from the edge than the band was followed, so the conductivity mass and the polaron's mass are rough.", "Each band within 0.12 eV of an edge is calculated out to 0.4 Å⁻¹ from it, and interpolated smoothly between the calculated directions. The conductivity mass is from the carriers' mean squared speed in those bands, by Boltzmann's weights. Their kT is set to two fifths of the phonons' energy, so that a parabolic band's current would be carried at that energy.", "For the coupling and the range of masses, a band is taken as a parabola in each direction, which understates α and the polaron's mass where it flattens further out. Where it doesn't reach the phonons' energy, the parabola is fitted where it comes nearest to that, and is rough. In the coupling, a split-off band counts by its Boltzmann factor at 300 K, or is left out if it's over 0.04 eV away and flat in some direction. A polaron's mass is the conductivity mass times the factor that Feynman's whole solution gives for the ellipsoid that best fits its band."]}, "run_times": {"this_property": ["r²SCAN DFPT Γ-point phonons, permittivity and Born charges with their ground state (40 atoms, 3×3×3 k-mesh, further k-points of its own for the field's response): 5.1 min on 16 vCPUs (AMD EPYC).", "r²SCAN single point with band energies, 2 runs (40 atoms, 3×3×3 k-mesh, bands at 56 k-points): 58 to 63 s each on 16 vCPUs (AMD EPYC).", "Together these used 1.9 vCPU-hours."]}}